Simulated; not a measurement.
{"formula": "RuIrGa2", "space_group": "P4/mmm", "property": "optical response and colour of a metal", "method": {"name": "r²SCAN", "program": "dft", "known_error": "In our tests on 21 metals, its reflectance near 633 nm missed the measured one by 4 percentage points in the median, but by 19 to 28 in copper, TiN and AuAl₂, and in an earlier test by 38 in VN."}, "notes": ["The spectrum is that of independent particles, without local fields or spin–orbit coupling. The free electrons' damping isn't calculated, but taken as 0.1 eV. The transitions between bands are smeared by 0.1 eV, and their lifetimes, which would smooth peaks and dips, are left out.", "A reflectance is a flat surface's at normal incidence, and the colour is that of its mirror reflection in daylight. They and ε are means over polarisations. The film is free-standing and has that mean ε, and the sunlight is AM1.5G. The sphere is far smaller than the wavelength, and a value for a range is a mean over photon energy. The dip is the lowest clear local minimum from 390 to 750 nm, and its place is only rough.", "The lowest plasmon is taken as the first energy at which ε₁ rises through zero with an ε₂ under 2, or under 5 if that zero is sharp. The strongest peak of energy loss can lie far higher. Over 8 eV ε₁ often grazes zero, so the plasmon can be many eV wide, and another zero could have counted. Its energy hasn't been tested against measurement."], "structure": {"cell": {"a": 3.005, "c": 6.025}, "sites": [["Ru", "1a", 0, 0, 0], ["Ir", "1b", 0, 0, 0.5], ["Ga", "2h", 0.5, 0.5, 0.2422]], "relaxed_in": "r²SCAN", "starting_structure": "a calculated one from the Open Quantum Materials Database"}, "values": {"unscreened_plasma_energy_of_free_electrons_eV": 6.38, "least_unscreened_plasma_energy_over_polarisations_eV": 6.17, "polarisation_of_plasmon_and_onset": "none, as they are those of the mean ε", "lowest_plasmon_eV": 19.76, "interband_onset_eV": null, "reflectance_percent": {"450 nm": 43, "550 nm": 39, "633 nm": 39, "650 nm": 39}, "permittivity_at_633_nm": {"ε1": 2.7, "ε2": 11}, "dip_in_reflectance": {"wavelength_nm": 570, "reflectance_percent": 38}, "interband_ε2": {"0.5 eV": 31, "0.75 eV": 19, "1 eV": 9.9, "1.25 eV": 7.6, "1.5 eV": 8.1, "2 eV": 10, "3 eV": 13, "5 eV": 6.6}, "colour_CIELAB": {"L*": 69, "a*": 1, "b*": -5, "C*": 5}, "sunlight_absorbed_by_an_opaque_piece_percent": 43, "daylight_through_a_10_nm_film_percent": 37, "width_of_hyperbolic_range_eV": 0.0, "absorption_of_a_small_sphere_in_water_um2_per_um3": {"400 to 700 nm": 15, "700 to 1350 nm": 10}, "mean_interband_ε2_from_800_to_2500_nm": 13}, "ground_state": {"method": "r²SCAN", "program": "dft", "energy_above_hull_meV_per_atom": 27, "magnetic_order": "none"}, "notes_on_the_results": {"notes": ["The free electrons' plasma energy is 6.38 eV (6.5 across c and 6.2 along c). The mean ε₁ first rises through zero at 1.73 eV, but with an ε₂ of 10 that is too damped to count as a plasmon. The lowest zero that is sharp, or has little loss, is the plasmon at 19.76 eV.", "Up to 8 eV, the mean ε₂ of the transitions between bands has a local peak of 14 at 2.8 eV. It is already over 1 at 0.3 eV, the lowest energy that is looked at, so no onset is given. A clear window, in which it stays under 1 just above the plasmon, is looked for only where the plasmon lies under 5 eV.", "At 633 nm, depending on the polarisation, it reflects 41% across c and 35% along c, a contrast of 7 points by the unrounded values.", "Between 0.5 and 5 eV, a small sphere of it in water absorbs with its most prominent peak at 4.89 eV, where its cross-section for each volume is 53 μm² per μm³ and ε is 0.74 + 6.6i for the polarisation that absorbs most. The sphere's plasmon needs ε₁ near −3.5 and a small ε₂.", "From 4.27 eV to 4.68 eV, ε₁ is negative for one polarisation and positive for another. But to count as hyperbolic it has to be larger in size than ε₂ in both, and no such range is 0.05 eV wide. Within that stretch it comes nearest at 4.39 eV, where ε is 0.91 + 9.8i across c and −0.91 + 10i along c.", "The remaining notes are on the crystal's structure and ground state.", "The crystal lies 27 meV per atom above another structure of this formula, one from the Materials Project in space group Fm-3m."]}, "run_times": {"this_property": ["r²SCAN single point with independent-particle optics (4 atoms, 980 k-points, 245-point k-mesh for the optics, 58 bands, k·p interpolation between the k-points): 42 s on 4 vCPUs (Intel Xeon)."]}}